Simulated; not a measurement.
{"property": "XPS core-level shifts at a defect", "host": "wurtzite AlN", "formula": "AlN", "space_group": "P6_3mc", "defect": "P on a site of N", "symbol": "P_N(+4)", "charge": 4, "series": ["Core-level shifts of P in wurtzite AlN", "Core-level shifts of the host's atoms around a guest on a site of N in wurtzite AlN"], "method": "Every value is calculated by DFT, and not measured, in the plane-wave PAW program VASP 6.6.1. The cell has 160 sites, on a lattice from r²SCAN in our DFT code, with one mean-value k-point, a cutoff of 410 eV and the PAW files Al_GW, N and P_GW. The start is the lowest state of this charge in an earlier search of many sites, shapes and spins, in r²SCAN and HSE06. Its relaxation is in the meta-GGA r²SCAN, as a closed shell. That state's bonds, charges and core levels are used to choose at most three atoms, within 5.5 Å of the defect. On that structure, r²SCAN, the screened hybrid HSE06 and the GGA PBEsol give each one's binding energy as the difference of two total energies (ΔSCF), without and with a whole core hole. Its electron leaves the cell, the valence electrons relax, and the atoms and the other core electrons are held. The hole has no spin, and there is no spin–orbit coupling. Such an energy holds a constant of the PAW file, so only its shift is given, from a reference in the same supercell. Our own code aligns each cell with the perfect one by its far atoms' core levels, and takes out the potential of a charged defect's images, as Kumagai and Oba's point charges (Phys. Rev. B 89, 195205) in the crystal's calculated static permittivity. Bader charges are from critic2, with the smooth valence density summed in the whole density's basins, so they can differ from all-electron ones. The warm-ups start from neutral atoms' density, which in a charged cell draws a harmless warning from VASP's mixer (BRMIX).", "definitions": "A positive shift is to a higher binding energy. It's that between two peaks of one sample, with one Fermi level, in the limit of few defects. A defect that moves the Fermi level also moves all the peaks together, which isn't counted. A charged defect's own potential is counted, with no screening by free carriers or by a nearby defect of the other sign. The initial-state part is from the Kohn–Sham core level in the ground state, and the screening part is the rest, which is negative where the electrons screen the hole better than at the reference. The final state is the one that an SCF with a closed shell reached, and there are no satellites, widths or intensities. Few atoms lie beside a dilute defect, so a shift doesn't show that its peak could be seen. A small v is a vacancy.", "lab_check": "This method missed its lab check, whose mark was a mean miss of 25%. On 36 shifts of a host's atom with one or two known bonds changed, r²SCAN's mean miss was 0.63 eV, or 56% of the measured shifts' mean size (59% in HSE06 and 52% in PBEsol). Of the 34 that were measured at 0.3 eV or more, it gave 33 the right sign and 1 almost no shift, but it gave the smaller shift of Si–H in silicon the wrong sign. All are lines of O, C, Si, Ge or As, so no metal's line was checked, and none was measured at a lone defect in a bulk crystal. They are of the same bond at a surface, at an interface or in a film, where its strain, screening and charge differ. Our shift was too large in 13 of the 14 where our defect was charged (mostly O–H), and too small in 15 of the 22 where it was neutral. On 6 shifts between two forms of a guest, mostly in heavily doped or implanted samples, r²SCAN's mean miss was 2.55 eV (89%), with every sign right. Most of that miss is from two shifts in SiO₂ between forms of opposite charge, which it made about 2.5 times too large.", "known_error": "In our tests in r²SCAN, a cell about twice as large moved 35 shifts at 16 charged defects by a mean 0.02 eV (1.5% of their mean size) and at most 0.08, and 12 shifts at 6 neutral ones by a mean 0.04 eV (6%) and at most 0.15, at a deep defect in silicon. A cutoff of 600 eV with harder PAW files for the light elements moved 20 shifts by a mean 0.01 eV (0.7%). Like atoms' core levels in the perfect cells differ by up to 0.04 eV, and mostly by under 0.01, so a shift of under 0.1 eV means little. Searching 47 defects again, with three times the random moves, found a state that was over 0.1 eV lower at 5 of their 154 stable charges (3%), all in oxides.", "notes": ["In the search for starts, the same atoms had a lower state as another defect, so this one is metastable.", "In r²SCAN the core levels of the atoms far from P_N(+4) scatter by 0.23 eV, so its alignment is less sure, and any error in that moves all its shifts alike.", "In our tests on a few gas molecules, the frozen core of this PAW file for P made P 2p shifts about 8% larger than all-electron ΔSCF's in PySCF.", "In our tests on a few gas molecules, the frozen core of this PAW file for Al put two Al 2p shifts a mean 0.15 eV (12%) off all-electron ΔSCF's in PySCF."], "lines": [{"line": "P 2p", "atom": "P1", "which": "the defect's own P", "neighbours_in_r²SCAN": "2 N at 1.76 to 1.88 Å and 4 Al at 2.16 to 2.57 Å", "Bader_charge_in_r²SCAN_e": 0.25, "against": "the line of P_Al(+2) in the same crystal", "shift_eV": {"r²SCAN": -1.94, "HSE06": -1.9, "PBEsol": -1.71}, "agreement_between_methods": "The three methods agree on the sign. They span 0.23 eV, or 12% of their mean size.", "parts_in_r²SCAN_eV": {"initial_state": -1.48, "screening": -0.46}, "alignment_and_images_included_in_r²SCAN_eV": 0.77, "reference_sites_in_r²SCAN": [{"neighbours": "4 N at 1.69 to 1.70 Å", "Bader_charge_e": 3.3}]}, {"line": "N 1s", "atom": "N2", "which": "the N whose bonds the defect changes most, or one of several such, which is on or near a site of its own, 1.8 Å from the nearest part of the defect", "neighbours_in_r²SCAN": "1 P at 1.76 Å and 3 Al at 1.87 to 1.98 Å", "Bader_charge_in_r²SCAN_e": -2.21, "against": "the line of N in the perfect crystal", "shift_eV": {"r²SCAN": 3.15, "HSE06": 3.19, "PBEsol": 3.01}, "agreement_between_methods": "The three methods agree on the sign. They span 0.18 eV, or 6% of their mean size.", "parts_in_r²SCAN_eV": {"initial_state": 3.42, "screening": -0.27}, "alignment_and_images_included_in_r²SCAN_eV": 1.56, "reference_sites_in_r²SCAN": [{"neighbours": "4 Al at 1.89 to 1.90 Å", "Bader_charge_e": -2.4}]}, {"line": "Al 2p", "atom": "Al8", "which": "the Al whose bonds the defect changes most, or one of several such, which is on or near a site of its own, 2.6 Å from the nearest part of the defect", "neighbours_in_r²SCAN": "4 N at 1.83 to 2.01 Å, 2 Al at 2.55 to 2.56 Å and 1 P at 2.57 Å", "Bader_charge_in_r²SCAN_e": 2.4, "against": "the line of Al in the perfect crystal", "shift_eV": {"r²SCAN": 2.12, "HSE06": 2.15, "PBEsol": 2.05}, "agreement_between_methods": "The three methods agree on the sign. They span 0.10 eV, or 5% of their mean size.", "parts_in_r²SCAN_eV": {"initial_state": 2.17, "screening": -0.05}, "alignment_and_images_included_in_r²SCAN_eV": 1.55, "reference_sites_in_r²SCAN": [{"neighbours": "4 N at 1.89 to 1.90 Å", "Bader_charge_e": 2.4}]}], "structure_in_r²SCAN": {"shape": "One P lies between the sites, with 2 N at 1.76 to 1.88 Å and 4 Al at 2.16 to 2.57 Å. A 4-fold site of N is empty, 1.18 Å from the P. Of the host's other atoms, these have drawn together: Al–N from 3.08 to 2.17 Å, Al–Al from 3.07 to 2.56 Å, Al–Al from 3.07 to 2.55 Å and Al–N from 3.08 to 2.01 Å. Of the host's other atoms, these have drawn apart: Al–N from 1.90 to 3.05 Å.", "largest_force_eV_per_Å": 0.02, "triplet_above_the_closed_shell_at_this_structure_and_k_point_eV": 1.89, "nearest_and_most_shifted_atoms": {"columns": "atom, x, y and z (Å from the defect's middle), Bader charge (e), and initial-state shift (eV; Al 2p, N 1s and P 2p) from its own site in the perfect crystal, or for one of the defect's own atoms from its reference", "rows": ["P1 -0.528 0.007 -0.257 +0.25 -1.48", "N2 -0.880 0.791 -1.798 -2.21 +3.42", "N3 -2.343 -0.048 0.246 -2.18 +3.73", "Al4 0.465 -2.035 0.838 +2.35 +2.13", "Al5 -1.321 1.382 1.212 +2.33 +2.16", "Al6 2.291 1.054 0.936 +2.33 +2.38", "Al7 -2.626 -0.056 -1.739 +2.40 +2.29", "Al8 0.586 -0.068 -2.574 +2.40 +2.17", "N9 -1.078 -2.814 0.230 -2.37 +1.49", "N10 0.502 -1.764 2.685 -2.37 +1.87", "Al11 -2.564 -1.888 0.886 +2.40 +1.71", "N12 -1.091 2.915 0.299 -2.38 +1.51", "N13 0.532 -1.891 -2.376 -2.37 +1.56", "N14 2.054 0.895 2.739 -2.39 +1.86", "N15 2.059 -2.684 0.213 -2.39 +1.73", "N16 3.613 0.007 0.229 -2.38 +1.89", "Al17 -4.187 0.945 0.868 +2.39 +2.18", "N18 0.554 -0.026 -4.583 -2.45 +2.69"]}, "references": {"P_Al(+2)": "One P lies on a 4-fold site of Al, with 4 N at 1.69 to 1.70 Å."}, "primitive_cell_Å": ["3.1071 0.0000 0.0000", "-1.5536 2.6908 0.0000", "0.0000 0.0000 4.9789"], "supercell_matrix": [[-4, 0, 0], [1, -2, 2], [2, 5, 0]], "nearest_image_Å": 12.4}, "run_times": ["r²SCAN relaxation in VASP, with core levels and a triplet's single point, 2 runs (160 atoms): 303 to 442 s each on 16 vCPUs (AMD EPYC).", "r²SCAN relaxation of the perfect cell in VASP, with core levels (160 atoms): 205 s on 16 vCPUs (AMD EPYC).", "r²SCAN single point in VASP, and its Bader charges in critic2, 3 runs (160 atoms): 185 to 245 s each on 16 vCPUs (AMD EPYC).", "r²SCAN single points without a core hole and with each, in VASP, from a semilocal warm-up, 4 runs (160 atoms): 252 to 673 s each on 16 vCPUs (AMD EPYC, Intel Xeon).", "HSE06 single point without a core hole, in VASP, from a semilocal warm-up, 3 runs (160 atoms): 440 to 627 s each on 16 vCPUs (AMD EPYC, Intel Xeon).", "HSE06 single point with a core hole, in VASP, from a semilocal warm-up, 6 runs (160 atoms): 383 to 671 s each on 16 vCPUs (AMD EPYC, Intel Xeon).", "PBEsol single points without a core hole and with each, in VASP, from a semilocal warm-up, 4 runs (160 atoms): 89 to 241 s each on 16 vCPUs (Intel Xeon).", "PBEsol single point without a core hole, in VASP, from a semilocal warm-up (160 atoms): 59 s on 16 vCPUs (Intel Xeon)."]}